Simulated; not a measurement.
{"formula": "GaAlN2", "space_group": "P3m1", "property": "infrared spectrum", "method": {"name": "r²SCAN, from the harmonic vibrations at Γ and the Born charges", "program": "dft", "known_error": "In our tests of r²SCAN on 200 measured infrared and Raman lines of 41 crystals, half of the frequencies were within 1.6% and nine in ten within 7%, soft ones worst, but no intensity was compared with a measurement."}, "notes": ["By symmetry, the optical modes are 3A1 + 3E, seen in both Raman and infrared spectra.", "The lines are at their harmonic, transverse frequencies. Stability away from Γ wasn't calculated. Intensities are areas, averaged over directions and for a mole of the formula as it's written. A relative one has the largest as 100. Brackets give the direction of the field that is absorbed. Only the main shares of the kinetic energy are given. A line with no motion named may still stretch bonds.", "The remaining notes are on the crystal's structure and ground state.", "The gap in r²SCAN is typically 20 to 30% too narrow, by our tests."], "caution": "Some of these results are doubtful; see the notes after them.", "structure": {"cell": {"a": 3.143, "c": 5.093}, "sites": [["Ga", "1a", 0, 0, 0], ["Al", "1b", "1/3", "2/3", 0.498], ["N", "1a", 0, 0, 0.3852], ["N", "1b", "1/3", "2/3", 0.8698]], "relaxed_in": "r²SCAN", "starting_structure": "a calculated one from the Materials Project"}, "values": {"infrared_active_lines": 6, "strongest_line_cm-1": 647, "its_intensity_km_per_mol": 1389, "total_intensity_km_per_mol": 3900, "highest_polar_longitudinal_frequency_cm-1": 835, "lines": [{"frequency_cm-1": 192, "symmetry": "E (⊥ c)", "relative_intensity": 0, "raman_active": true, "kinetic_energy": "Al 46%, Ga 31%, N 23%"}, {"frequency_cm-1": 425, "symmetry": "A1 (∥ c)", "relative_intensity": 9, "raman_active": true, "kinetic_energy": "Ga 44%, Al 35%, N 21%"}, {"frequency_cm-1": 576, "symmetry": "E (⊥ c)", "relative_intensity": 79, "raman_active": true, "kinetic_energy": "N 87%", "motion": "stretches Ga–N"}, {"frequency_cm-1": 605, "symmetry": "A1 (∥ c)", "relative_intensity": 90, "raman_active": true, "kinetic_energy": "N 58%, Al 42%", "motion": "stretches Al–N"}, {"frequency_cm-1": 647, "symmetry": "E (⊥ c)", "relative_intensity": 100, "raman_active": true, "kinetic_energy": "N 68%, Al 32%", "motion": "stretches Al–N"}, {"frequency_cm-1": 720, "symmetry": "A1 (∥ c)", "relative_intensity": 2, "raman_active": true, "kinetic_energy": "N 99%", "motion": "stretches Al–N and Ga–N"}]}, "ground_state": {"method": "r²SCAN", "program": "dft", "energy_above_hull_meV_per_atom": 8, "magnetic_order": "none"}, "notes_on_the_results": {"notes": ["The second strongest line, at 605 cm⁻¹, is 90% as strong as the strongest, so a small error could make them change places.", "The Born charges, as means over directions and each element's atoms, are 2.62 for Ga, 2.62 for Al and −2.62 for N."]}, "run_times": {"this_property": ["r²SCAN DFPT Γ-point phonons, permittivity and Born charges with their ground state (4 atoms, 243 k-points, 400-point k-mesh for the field's response in a reduced basis): 42 s on 4 vCPUs (AMD EPYC)."]}}